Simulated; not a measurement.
{"film": "NiAl", "face": "NiAl(100)", "precursor": "Ni(CH2CHCH2)2", "co_reactants": ["Al(CH3)3"], "about": "A calculated cycle of thermal atomic layer deposition (ALD), in growth on one face of the film itself, so it says nothing of nucleation on another material. Its values are calculated, and use a measurement only where they say so. The precursor and the process may never have been tried, and volatility wasn't calculated. * marks an adsorbed species, (g) a gas and (s) a solid. Formulas show which atoms are joined, and no multiple bonds.", "caveat": "In rev-vdW-DF2's tests of this slab with Cl, CO and an adatom, a finer k-mesh than the energies' moved an energy of adsorption by up to 0.02 eV (1.4%), a wider cell (where the site was the same) by 0.007 eV (0.4%), and more held layers by 0.03 eV (1.9%), where the percentages are of those energies' mean size.", "series": ["Thermal ALD on NiAl(100) with Al(CH3)3, in which the metal's precursor changes", "Thermal ALD on NiAl(100) from Ni(CH2CHCH2)2, in which the co-reactant changes", "Thermal ALD from Ni(CH2CHCH2)2 and Al(CH3)3, in which the film or its face changes"], "conditions": "Ni(CH2CHCH2)2 at 10 Pa for 2 s, then Al(CH3)3 at 100 Pa for 10 s, each followed by 5 s in vacuum. Single Al(CH3)3 units are in equilibrium with larger molecules, which are taken to land as such units with no barrier.", "method": {"slab": "The slab was cut from the crystal at rev-vdW-DF2's lattice (a = 2.881 Å), and is 8.6 Å thick, with its lowest 57% of atoms held and Al outermost. In rev-vdW-DF2 its surface energy is 26% above that of the lowest face that was tried, (110), at chemical potentials midway between those of the film's equilibria with its two neighbouring solids.", "dft": "Plane-wave PAW DFT in our DFT code. Each adsorbed fragment and each step was calculated alone on a slab about 11 to 14 Å wide. Learned potentials proposed poses and paths, and rev-vdW-DF2 gave the structures and the adsorbates' harmonic vibrations. r²SCAN+rVV10, optB88-vdW and RPBE are single points on those. optB88-vdW is close kin to rev-vdW-DF2, so their agreement shows little. RPBE has no dispersion, and can leave a molecule unbound on those structures, which acts as a false barrier to its landing, so its kinetics means little for bulky precursors.", "network": "The steps were listed by rule: the loss of each ligand, the scissions of small fragments, chosen transfers of H and of ligands, and the ways to volatile products. A step outside that list may be faster. A metal complex or silane that any of our cycles doses is taken only in the pose in which it lands, even where a step makes it on the face. Some have a form that is lower by 0.2 to about 2 eV, so such a step can be far too slow. A larger ligand breaks down only by the one or two routes that a rough search with the learned potential PET-MAD found easiest, and takes H in one order. That choice matters: for one Ru precursor, adding other cycles' carbon fragments cut the growth 7 to 600 times, and the precursor's own deposition thousands of times. The co-reactant by itself runs on all this cycle's steps, which depend on the precursor's ligands, so its own deposit, and whether growth counts as self-limited, can differ greatly between cycles on one face.", "rates": "Harmonic transition-state theory, on the adsorbates' own modes less a saddle's lowest, with those under 50 cm⁻¹ raised to that, and ideal gases with their full entropy. There's no tunnelling, and equivalent paths count once. Diffusion and a molecule's landing in its adsorbed state are assumed to have no barrier. An atom joins or leaves a solid, with no barrier, as a bare adatom. On a flat face a lone one usually lies well above the solid, so the last ligand may leave more easily at a real step or island. A metal atom can also do so with one of the face's O, as at a kink, and in a further run with one halogen. Either can give etching, which may or may not be real. Where DFT's layers of a compound film's own elements, or of Al or Zn, gather into islands, atoms also pass straight between those and the solids, which can speed etching as well as growth, though a step's values are a lone adatom's. Other atoms first have to leave theirs.", "simulation": "Our own mean-field rate equations, with 15 sites a nm² and nothing fitted to measurements, ran from the clean face for up to 100 cycles. Residues can go on building up for thousands, so even a growth that isn't marked as still changing may later fall, or stop. By-products never return, one with a metal, Si or B but no C or H leaves no faster than its vapour pressure in that functional allows (where it isn't also a reactant, and the calculated solids and 100 Pa of O2 can make it up; RPBE's is often many powers of ten above the others', and can give false etching), and the face keeps its structure. In a cycle, residues stay on top and block the face, and a solid that their chemical potentials favour is only noted. The precursor was also run by itself, on the steps that all its cycles on this face share, and once more with its metal's carbides, nitrides, oxides and phosphides free to grow and one atomic layer of the film within reach. Any carbon of its own can also become graphite, with no barrier, in a third such run, and in no other. In those three its own O, and its N except on a nitride, are crowded as its other fragments are. No other solid has a surface of its own, so the model can miss the growth of an oxide that ends a real window. The cycles ended sooner only where they repeated exactly, or were very slow to integrate. Any others are marked as still changing if their deposit varied by over 5% plus 0.005 atoms a nm² in the last 30, unless they swing. A swing's mean can depend on the time steps. The metal and each calculated compound of the film's two elements can grow, with no barrier to nucleation or to mixing, though a bare metal atom reaches a compound only through its pure solid, and one atomic layer of the earlier film can react in each cycle, or in the whole of a reactant's run by itself. Many windows rest on that depth. Bare foreign adatoms that are under 1e-20 a site name no solid, unless the face also holds islands of them, or bare carbon chains.", "crowding": "A fragment's binding weakens as in DFT's layers of it, or of one with the same two or more atoms other than H, and steeply beyond the densest, which a small cell can make too sharp for a large ligand. Any other, and NH3, is raised by the layer's spreading pressure times its van der Waals footprint, and if it's volatile by at most its binding. Any attraction in DFT's layers is left out, unless single atoms gather into islands. A gas with a calculated vapour pressure counts as volatile above 1e-4 Pa, a sharp switch that can itself start or stop the growth. Only this cycle's own layers lend their curves, so another cycle on this face may crowd the same fragment differently. A molecule that may lie on top of the layer takes almost no room, so one that evaporates slowly can pile up past a layer. A metal complex's saddle is raised as its reactants are, and any other by the mean of its two sides. There are no hydrogen bonds between unlike species, so NH3 and H2O are hindered too much. In 5678 of our rev-vdW-DF2 calculations of a fragment or a saddle in a layer of another, made after this rule was chosen, the mean rise was 0.52 eV, and 0.80 eV by this rule, whose mean error was 0.50 eV (77% of the rises' mean size). 40% of those layers were of O, CO, Cl or F, and 75% on pure metals. A full layer can jam, since a step's products need their whole size in it, which can give a false lack of growth. Growth can be very sensitive to those sizes: making one residue 7% smaller cut one cycle's a hundredfold, and giving fragments that differ only in H their own sizes, in place of one, moved some onsets by over 200 K, in several functionals alike. The model also assumes that H crowds only H, that bare metal atoms crowd only each other, that a co-reactant's own O, N, halogen, Si, B, Al or Zn species crowd only each other (but for O beside a halide or oxide precursor), and that all the rest crowd each other. In DFT's layers those groups do crowd each other. The assumption stands in for a real layer's defects and for reactions on top of it, so the groups' amounts can add up to more than a real face holds. One further run has a single group. Where a layer was calculated in two cells, and its lone fragment binds more strongly in the wider one than in the narrower, that gain is left out, as is any smaller repulsion."}, "checks_against_measurements": ["This model missed our pass mark against published processes (70% of each outcome right, and temperatures within 50 K, better than guessing their median and 75% in order). So did an earlier version, whose cases guided its changes. It ran at its own doses, on flat faces, and is fitted to no case, but wasn't built blind to any. Growth counted, self-limited or not, at any temperature that the paper tried, unless one foreign solid stayed favoured. The figures are rev-vdW-DF2's. Its new cases are too few for a pass. Of 6 processes that grew the metal, it grew it in 3, but all of those are just old cases with one more dose. In 6 that grew an oxide or a nitride, it grew no metal, but nothing else either. For 7 precursors, its temperatures of decomposition were a mean 219 K from the published ones (42% of the absolute temperature; +162 K with its sign), or 120 K (23%; +40 K) if their carbon can become graphite, against 85 K for guessing their median. Many of the published ones are only upper bounds, and one is disputed. On the old cases, which are no test of the changes, it grew the metal in 19 of the 24 that did (RPBE in 4, and rev-vdW-DF2 in 2 if every adsorbate crowds every other), and wrongly in 3 of the 11 that didn't. It was off by 78 K (16%; +58 K) in 18 lowest reported temperatures of growth, against 47 K for guessing, and by 267 K (50%; +255 K) in 8 of decomposition, or 126 K (24%; +37 K) with graphite, against 86 K. Temperatures outside 50 to 650 °C count as those ends, and without graphite 9 of the 15 precursors didn't decompose below 650 °C. Most of the processes that grew the metal burn the ligands of Ru, Rh or Ir, and none confirms the model's growth from a chloride, or of a silicide or an aluminide.", "The model also missed our pass mark on published processes for Co, Cu, Ni, Pt, W and four nitrides, with no silicide or aluminide among them. They were listed beforehand, but the model was then changed after runs on closely related cycles, and a few weren't calculated. In rev-vdW-DF2 it grew the metal in 13 of 15 that did (7 if every adsorbate crowds every other, and 4 in RPBE), though two of those were only a Cu precursor's own decomposition. The count stayed at 13 until more of nitrogen's steps were added, which made it 14, but that came after these results had been seen, so the gain is no test. It grew the metal in just 2 of 12 more that had been set aside as poorer tests. It grew a conducting nitride in 2 of 10 that did, and only from 450 °C. Of 28 that gave an oxide, another nitride or nothing, it wrongly grew the conductor in 11 (4 with that crowding), and nothing in 14. With O₂ or O₃ as the only co-reactant, all 12 processes of Co, Cu, Ni and W really gave oxides, but it gave the metal in 7. It was off by a mean 122 K (23% of the absolute temperature; +89 K with its sign) in 11 lowest reported temperatures of growth, most of all on the nitrides, against 79 K for guessing their median. In 11 temperatures of decomposition, many only bounds and none on Cu or Ni, it was off by 264 K (51%; +264 K), or 135 K (26%; +84 K) with graphite, against 66 K. Those figures count as 650 °C the 2 that didn't grow below that, and the 7 that didn't decompose (1 with graphite).", "Against the tabulated enthalpies of 26 whole reactions of 12 precursors (halides, carbonyls and RuO₄), for each molecule of precursor, the mean absolute error was 1.57 eV (47% of the mean size) in rev-vdW-DF2, 1.59 (47%) in r²SCAN+rVV10, 1.94 (57%) in optB88-vdW and 1.76 (52%) in RPBE. Every one was too far uphill in every method, so the methods' spread doesn't show this error. VASP repeated three of them in all but RPBE, and was a further 0.05 to 0.36 eV uphill (2% to 13% of the error). In rev-vdW-DF2, 93 differences between them of over 0.3 eV (5.1 on average) were 15% off, and 95% had the right sign. So rev-vdW-DF2 missed our pass mark (0.5 eV and 15%). For 3 that burn two precursors' ligands, the mean absolute error was 5.53 eV (8.9% of the mean size) in rev-vdW-DF2, 4.46 (7.1%) in r²SCAN+rVV10, 5.67 (9.1%) in optB88-vdW and 4.88 (7.8%) in RPBE. So rev-vdW-DF2 missed our pass mark (the same).", "Against 15 barriers of small molecules on Ru, Rh, Ir and NiAl, derived from measurements (three are those of functionals that match molecular beams, one of them RPBE), the mean absolute error was 0.41 eV (46% of the mean size) in rev-vdW-DF2, 0.50 (55%) in r²SCAN+rVV10, 0.35 (39%) in optB88-vdW and 0.16 (18%) in RPBE. On average rev-vdW-DF2 put the 7 from the gas 0.56 eV (77%) too low, the 5 splittings on the surface 0.29 eV (31%) too low and the 3 recombinations 0.28 eV (22%) too high. In rev-vdW-DF2, 29 differences between them of over 0.2 eV (0.87 on average) were 58% off, and 86% had the right sign. So rev-vdW-DF2 missed our pass mark (0.2 eV and 25%, with differences under 50% off and 85% right in sign). RPBE met it. Trends between faces are barely tested. No measured case had a halogen, a precursor or a large ligand, or was on Mo or a silicide.", "Against 9 binding energies of H, O and small molecules on Ru, Rh and Ir, derived from measurements, the mean absolute error was 0.33 eV (29% of the mean size) in rev-vdW-DF2, 0.49 (43%) in r²SCAN+rVV10, 0.33 (29%) in optB88-vdW and 0.29 (25%) in RPBE. In rev-vdW-DF2, all of them were too strong. RPBE's error is mostly that of NH₃ and two alkanes, which it binds too weakly or not at all. In rev-vdW-DF2, 7 differences between them of over 0.2 eV (0.61 on average) were 25% off, and 100% had the right sign. So rev-vdW-DF2 missed our pass mark (0.2 eV and 25%, with differences under 50% off and 85% right in sign). Trends between faces are barely tested. No measured case had a halogen, a precursor or a large ligand, or was on Mo or a compound."], "this_network": {"fragments": 35, "steps": {"with a saddle": 47, "with no saddle on their lowest proposed path": 1, "with an estimated top": 3}, "layers": 10}, "how_steps_are_given": "Each functional's list is the reaction energy and the barrier (electronic, in eV), and log10 of the rate constant per second at 200, 300 and 400 °C. All are for the bare face, and count from reactants that lie apart, so crowding changes them. A rate is the constant times each reactant's coverage, and a landing's is for one site at its dose's pressure. The bonds and the prefactor are rev-vdW-DF2's, and the prefactor goes with the electronic barrier at 300 °C. The lists of fastest steps rank only scissions, chosen transfers and desorption, and not additions or most other reverse steps, which may be faster.", "cycle": {"simulation": "rev-vdW-DF2's at 400 °C", "outcome": "the cycles deposit an excess of the co-reactant's metal, with solid C favoured; the co-reactant by itself, from the clean face, goes on depositing its own metal", "route": "A closed route for one unit of film, which doesn't run at any useful rate. It's pieced together from the commonest steps in any of that simulation's cycles, with a preference for taking up a co-reactant and for ordinary by-products.", "net": {"reaction": "Ni(CH2CHCH2)2(g) + 3 Al(CH3)3(g) → NiAl(s) + 2 Al(CH2CHCH2)(CH3)2(g) + 5/4 C2H4(g) + 5/2 CH4(g)", "electronic energy, and free energy at 200, 300 and 400 °C with each gas at 1 bar, in eV": {"rev-vdW-DF2": [-2.5, -3.05, -3.18, -3.31], "r²SCAN+rVV10": [-2.59, -3.15, -3.27, -3.4], "optB88-vdW": [-2.36, -2.92, -3.04, -3.17], "RPBE": [-2.25, -2.8, -2.93, -3.05]}, "agreement": "The functionals agree on the sign at 300 °C, where they differ by up to 0.34 eV, or 11% of its mean size.", "by_other_methods": {"about": "Enthalpy at 298 K, partly from measurement. The gases and the solid's free atoms are in each method, in Gaussians, with rev-vdW-DF2's vibrations. The atoms condense by their elements' measured enthalpies of sublimation (CRC Handbook, 2000), and a compound forms from its elements in rev-vdW-DF2. It has no spin–orbit coupling, whose lowering of a heavy atom would put deposition further downhill. No rate or simulation uses it. Against the tabulated enthalpies of 12 reductions of gaseous halides and oxides by H₂, the mean absolute error was 0.46 eV (20% of the mean size) in ωB97M-V, 0.55 (23%) in ωB97M(2) and 0.35 (15%) in CCSD(T). So ωB97M-V missed our pass mark (0.5 eV and 15%). On the 26 reactions by which the slabs' methods were checked, the mean absolute error was 0.72 eV (21% of the mean size) in ωB97M-V, 0.85 (25%) in ωB97M(2) and 0.32 (9.4%) in CCSD(T). On the 3 that burn ligands, the mean absolute error was 1.68 eV (2.7% of the mean size) in ωB97M-V, 1.68 (2.7%) in ωB97M(2) and 0.32 (2.1%) in CCSD(T) (on the 1 that gave a value). No scored case had Rh or Ir. The double hybrid ωB97M(2) can break down on Ni and Co complexes: it gives 4.0 eV for Ni(CO)4 → Ni + 4 CO, over twice CCSD(T)'s 1.9. No scored case had Co.", "enthalpy_at_25_°C_eV": {"CCSD(T)": -2.08, "ωB97M-V": -2.86, "ωB97M(2)": -1.08}}}, "doses": [{"dose": "Ni(CH2CHCH2)2", "sum": "Ni(CH2CHCH2)2(g) + 3 Al* → NiAl(s) + 2 Al(CH2CHCH2)*", "steps": [{"step": "Ni(CH2CHCH2)2(g) → Ni(CH2CHCH2)2*", "rev-vdW-DF2": [-3.7, 0.0, 3.8, 3.8, 3.8], "r²SCAN+rVV10": [-3.99, 0.0, 3.8, 3.8, 3.8], "optB88-vdW": [-3.73, 0.0, 3.8, 3.8, 3.8], "RPBE": [-2.12, 0.0, 3.8, 3.8, 3.8]}, {"step": "Ni(CH2CHCH2)2* → Ni(CH2CHCH2)* + CH2CHCH2*", "rev-vdW-DF2": [-1.14, 0.0, 13.0, 13.1, 13.1], "r²SCAN+rVV10": [-1.11, 0.0, 13.0, 13.1, 13.1], "optB88-vdW": [-1.18, 0.0, 13.0, 13.1, 13.1], "RPBE": [-1.3, 0.0, 13.0, 13.1, 13.1], "bonds_at_the_saddle": "Ni–C 2.76 Å", "log10_prefactor": 13.1}, {"step": "Ni(CH2CHCH2)* → Ni* + CH2CHCH2*", "rev-vdW-DF2": [-0.05, 0.8, 4.7, 6.1, 7.1], "r²SCAN+rVV10": [0.27, 1.09, 1.5, 3.5, 4.9], "optB88-vdW": [-0.21, 0.69, 5.8, 7.1, 7.9], "RPBE": [-0.12, 0.78, 4.9, 6.3, 7.3], "bonds_at_the_saddle": "Ni–C 2.83 Å", "log10_prefactor": 13.1}, {"step": "Al* + CH2CHCH2* → Al(CH2CHCH2)*", "times": "2", "rev-vdW-DF2": [0.86, 1.17, 1.1, 3.4, 4.9], "r²SCAN+rVV10": [0.84, 1.23, 0.4, 2.8, 4.4], "optB88-vdW": [0.92, 1.17, 1.0, 3.3, 4.9], "RPBE": [0.96, 0.96, 3.0, 4.8, 6.1], "bonds_at_the_saddle": "Al–C 2.74 Å", "log10_prefactor": 13.6}, {"step": "Ni* → Ni(s)", "reaction_energy_eV": {"rev-vdW-DF2": 0.21, "r²SCAN+rVV10": -0.05, "optB88-vdW": 0.28, "RPBE": 0.38}}, {"step": "Ni(s) + Al* → NiAl(s)", "reaction_energy_eV": {"rev-vdW-DF2": -0.79, "r²SCAN+rVV10": -0.84, "optB88-vdW": -0.71, "RPBE": -0.78}}]}, {"dose": "Al(CH3)3", "sum": "3 Al(CH3)3(g) + 2 Al(CH2CHCH2)* → 2 Al(CH2CHCH2)(CH3)2(g) + 3 Al* + 5/4 C2H4(g) + 5/2 CH4(g)", "steps": [{"step": "Al(CH3)3(g) → Al(CH3)3*", "times": "3", "rev-vdW-DF2": [-1.49, 0.0, 5.0, 4.9, 4.9], "r²SCAN+rVV10": [-1.74, 0.0, 5.0, 4.9, 4.9], "optB88-vdW": [-1.47, 0.0, 5.0, 4.9, 4.9], "RPBE": [-0.5, 0.0, 3.9, 3.2, 2.8]}, {"step": "Al(CH3)3* → Al(CH3)2* + CH3*, with no saddle by assumption", "times": "3", "note": "Many starts of Al(CH3)3* fell apart as they relaxed on the learned potential PET-MAD, so the simulation lets it split and rejoin with no saddle, beside any path that has one. DFT didn't test that.", "reaction_energy_eV": {"rev-vdW-DF2": -0.74, "r²SCAN+rVV10": -0.69, "optB88-vdW": -0.77, "RPBE": -0.96}}, {"step": "Al(CH3)2* → Al(CH3)* + CH3*", "times": "3", "rev-vdW-DF2": [-0.82, 0.06, 11.9, 12.0, 12.1], "r²SCAN+rVV10": [-0.79, 0.16, 10.8, 11.1, 11.3], "optB88-vdW": [-0.89, 0.01, 12.4, 12.4, 12.4], "RPBE": [-0.97, 0.07, 11.7, 11.9, 12.0], "bonds_at_the_saddle": "Al–C 2.98 Å", "log10_prefactor": 12.5}, {"step": "Al(CH3)* → Al* + CH3*", "times": "1/2", "note": "Its top isn't a converged saddle, but is held where a learned potential's was.", "rev-vdW-DF2": [-0.22, 0.78, 3.4, 4.8, 5.8], "r²SCAN+rVV10": [-0.27, 0.82, 3.0, 4.5, 5.5], "optB88-vdW": [-0.23, 0.81, 3.1, 4.6, 5.6], "RPBE": [0.01, 1.11, 0.0, 2.0, 3.4], "log10_prefactor": 11.7}, {"step": "Al(CH2CHCH2)* + CH3* → Al(CH2CHCH2)(CH3)*", "times": "2", "rev-vdW-DF2": [0.45, 0.84, 3.5, 5.1, 6.1], "r²SCAN+rVV10": [0.62, 0.85, 3.4, 5.0, 6.1], "optB88-vdW": [0.38, 0.87, 3.2, 4.8, 6.0], "RPBE": [0.25, 0.76, 4.4, 5.8, 6.8], "bonds_at_the_saddle": "Al–C 3.49 Å", "log10_prefactor": 12.4}, {"step": "Al(CH2CHCH2)(CH3)* + CH3* → Al(CH2CHCH2)(CH3)2*", "times": "2", "rev-vdW-DF2": [0.32, 0.63, 4.6, 5.8, 6.6], "r²SCAN+rVV10": [0.22, 0.48, 6.2, 7.1, 7.8], "optB88-vdW": [0.36, 0.72, 3.6, 5.0, 5.9], "RPBE": [0.51, 0.92, 1.5, 3.3, 4.5], "bonds_at_the_saddle": "Al–C 2.69 Å", "log10_prefactor": 11.3}, {"step": "Al(CH2CHCH2)(CH3)2* → Al(CH2CHCH2)(CH3)2(g)", "times": "2", "rev-vdW-DF2": [2.67, 2.67, -8.9, -3.9, -0.5], "r²SCAN+rVV10": [2.8, 2.8, -10.3, -5.1, -1.5], "optB88-vdW": [2.75, 2.75, -9.7, -4.6, -1.1], "RPBE": [1.39, 1.39, 4.8, 7.3, 9.1], "log10_prefactor": 19.5}, {"step": "CH3* → CH2* + H*", "times": "5/2", "rev-vdW-DF2": [-0.2, 1.3, -0.3, 1.8, 3.4], "r²SCAN+rVV10": [-0.18, 1.35, -0.9, 1.4, 2.9], "optB88-vdW": [-0.26, 1.34, -0.7, 1.5, 3.0], "RPBE": [-0.08, 1.41, -1.5, 0.8, 2.5], "bonds_at_the_saddle": "C–H 1.59 Å", "log10_prefactor": 13.2}, {"step": "Al(CH3)* + H* → Al* + CH4*", "times": "5/2", "rev-vdW-DF2": [0.44, 1.9, -7.3, -3.8, -1.3], "r²SCAN+rVV10": [0.47, 1.92, -7.5, -4.0, -1.5], "optB88-vdW": [0.5, 2.03, -8.6, -4.9, -2.3], "RPBE": [0.41, 1.97, -8.0, -4.4, -1.8], "bonds_at_the_saddle": "Al–C 2.18 Å, C–H 1.52 Å", "log10_prefactor": 12.9}, {"step": "2 CH2* → C2H4*", "times": "5/4", "rev-vdW-DF2": [0.4, 2.02, -8.0, -4.2, -1.6], "r²SCAN+rVV10": [0.43, 2.08, -8.7, -4.8, -2.1], "optB88-vdW": [0.49, 2.08, -8.6, -4.8, -2.1], "RPBE": [0.38, 2.07, -8.6, -4.7, -2.0], "bonds_at_the_saddle": "C–C 2.31 Å", "log10_prefactor": 13.5}, {"step": "C2H4* → C2H4(g)", "times": "5/4", "rev-vdW-DF2": [1.8, 1.8, -2.3, 0.9, 3.2], "r²SCAN+rVV10": [1.92, 1.92, -3.7, -0.2, 2.2], "optB88-vdW": [1.85, 1.85, -2.9, 0.5, 2.8], "RPBE": [1.25, 1.25, 3.5, 5.8, 7.3], "log10_prefactor": 16.7}, {"step": "CH4* → CH4(g)", "times": "5/2", "rev-vdW-DF2": [0.1, 0.1, 11.6, 11.6, 11.5], "r²SCAN+rVV10": [0.11, 0.11, 11.5, 11.5, 11.5], "optB88-vdW": [0.13, 0.13, 11.2, 11.3, 11.3], "RPBE": [-0.04, 0.0, 13.0, 12.8, 12.6], "log10_prefactor": 12.5}]}]}, "competing_reactions": {"fastest_steps_of_each_reactant_and_ligand": {"Ni(CH2CHCH2)2*": [{"step": "Ni(CH2CHCH2)2* → Ni(CH2CHCH2)* + CH2CHCH2*", "values": "as above"}, {"step": "Ni(CH2CHCH2)2* → Ni(CH2CHCH2)(CH2CHCH)* + H*", "rev-vdW-DF2": [-0.74, 0.75, 6.8, 7.9, 8.8], "r²SCAN+rVV10": [-0.78, 0.74, 6.8, 8.0, 8.8], "optB88-vdW": [-0.82, 0.78, 6.5, 7.7, 8.6], "RPBE": [-0.73, 0.81, 6.2, 7.5, 8.4], "bonds_at_the_saddle": "C–H 1.62 Å", "log10_prefactor": 14.5}, {"step": "Ni(CH2CHCH2)2* + H* → Ni(CH2CHCH2)* + CH3CHCH2*", "note": "Its top isn't a converged saddle, but is held where a learned potential's was.", "rev-vdW-DF2": [-0.81, 2.7, 4.7, 6.2], "r²SCAN+rVV10": [-0.76, 1.16, 1.7, 3.9, 5.5], "optB88-vdW": [-0.8, 1.04, 3.0, 5.0, 6.4], "RPBE": [-1.13, 0.86, 4.8, 6.5, 7.7], "log10_prefactor": 14.1}, {"step": "Ni(CH2CHCH2)2* → Ni(CH2CHCH2)2(g)", "rev-vdW-DF2": [3.7, 3.7, -20.7, -13.8, -9.0], "r²SCAN+rVV10": [3.99, 3.99, -23.8, -16.4, -11.2], "optB88-vdW": [3.73, 3.73, -21.1, -14.1, -9.3], "RPBE": [2.12, 2.12, -3.9, 0.1, 2.8], "log10_prefactor": 18.7}], "Al(CH3)3*": [{"step": "Al(CH3)3* → Al(CH3)2* + CH3*", "rev-vdW-DF2": [-0.74, 0.01, 12.4, 12.4, 12.4], "r²SCAN+rVV10": [-0.69, 0.13, 11.2, 11.4, 11.6], "optB88-vdW": [-0.77, 0.0, 12.7, 12.6, 12.6], "RPBE": [-0.96, 0.0, 13.0, 12.9, 12.9], "bonds_at_the_saddle": "Al–C 3.02 Å", "log10_prefactor": 12.5}, {"step": "Al(CH3)3* → Al(CH3)3(g)", "rev-vdW-DF2": [1.49, 1.49, 3.5, 6.1, 7.9], "r²SCAN+rVV10": [1.74, 1.74, 0.9, 3.9, 6.0], "optB88-vdW": [1.47, 1.47, 3.7, 6.2, 8.0], "RPBE": [0.5, 0.5, 13.0, 13.1, 13.1], "log10_prefactor": 19.2}], "CH2CHCH2*": [{"step": "CH2CHCH2* → CH2CHCH* + H*", "rev-vdW-DF2": [-0.01, 1.28, 1.6, 3.7, 5.2], "r²SCAN+rVV10": [0.04, 1.34, 1.0, 3.2, 4.8], "optB88-vdW": [-0.06, 1.29, 1.4, 3.6, 5.1], "RPBE": [0.08, 1.29, 1.5, 3.6, 5.1], "bonds_at_the_saddle": "C–H 1.57 Å", "log10_prefactor": 15.0}], "CH3*": [{"step": "CH3* → CH2* + H*", "values": "as above"}, {"step": "CH3* → CH3(g)", "rev-vdW-DF2": [2.71, 2.71, -12.1, -7.3, -4.0], "r²SCAN+rVV10": [2.61, 2.61, -11.1, -6.5, -3.3], "optB88-vdW": [2.72, 2.72, -12.2, -7.4, -4.1], "RPBE": [2.31, 2.31, -7.9, -3.9, -1.0], "log10_prefactor": 16.5}]}, "the_precursor_alone": {"about": "One dose and purge of the precursor on the clean face at 400 °C, in rev-vdW-DF2's simulation.", "gases_given_off_less_taken_up_per_nm2": {"H2(g)": 5.0, "Ni(CH2CHCH2)2(g)": -3.4, "CH3CHCH2(g)": 0.044}, "left_on_each_nm2": {"Ni*": 5.2, "CHCHCH*": 5.0, "Al(CH2CHCH2)*": 1.9}, "one_of_its_routes": "Ni(CH2CHCH2)2(g) → Ni* + 2 CHCHCH* + 2 H2(g)", "steps": [{"step": "Ni(CH2CHCH2)2(g) → Ni(CH2CHCH2)2*", "values": "as above"}, {"step": "Ni(CH2CHCH2)2* → Ni(CH2CHCH2)* + CH2CHCH2*", "values": "as above"}, {"step": "Ni(CH2CHCH2)* → Ni(CH2CHCH)* + H*", "rev-vdW-DF2": [-0.04, 0.85, 5.7, 7.0, 7.9], "r²SCAN+rVV10": [-0.02, 0.91, 5.0, 6.4, 7.4], "optB88-vdW": [-0.12, 0.84, 5.7, 7.0, 7.9], "RPBE": [-0.03, 0.93, 4.8, 6.2, 7.3], "bonds_at_the_saddle": "C–H 1.66 Å", "log10_prefactor": 14.4}, {"step": "Ni(CH2CHCH)* → Ni* + CH2CHCH*", "rev-vdW-DF2": [-0.01, 0.45, 8.5, 9.3, 9.9], "r²SCAN+rVV10": [0.32, 0.66, 6.3, 7.5, 8.3], "optB88-vdW": [-0.15, 0.37, 9.4, 10.0, 10.5], "RPBE": [-0.01, 0.5, 8.0, 8.9, 9.5], "bonds_at_the_saddle": "Ni–C 2.71 Å", "log10_prefactor": 13.3}, {"step": "CH2CHCH2* → CH2CHCH* + H*", "values": "as above"}, {"step": "CH2CHCH* → CHCHCH* + H*", "times": "2", "rev-vdW-DF2": [-0.62, 0.88, 5.4, 6.9, 7.9], "r²SCAN+rVV10": [-0.79, 0.89, 5.3, 6.8, 7.8], "optB88-vdW": [-0.67, 0.88, 5.5, 6.9, 7.9], "RPBE": [-0.6, 0.88, 5.4, 6.9, 7.9], "bonds_at_the_saddle": "C–H 1.64 Å", "log10_prefactor": 14.6}, {"step": "2 H* → H2*", "times": "2", "rev-vdW-DF2": [1.0, 1.2, 0.7, 2.9, 4.5], "r²SCAN+rVV10": [1.13, 1.35, -0.9, 1.6, 3.4], "optB88-vdW": [1.28, -0.2, 2.2, 3.9], "RPBE": [0.84, 1.16, 1.1, 3.3, 4.8], "bonds_at_the_saddle": "H–H 0.83 Å", "log10_prefactor": 13.5}, {"step": "H2* → H2(g)", "times": "2", "rev-vdW-DF2": [0.04, 0.04, 11.3, 11.2, 11.1], "r²SCAN+rVV10": [0.03, 0.03, 11.4, 11.3, 11.2], "optB88-vdW": [0.05, 0.05, 11.2, 11.1, 11.0], "RPBE": [0.0, 0.0, 11.7, 11.5, 11.4], "log10_prefactor": 11.5}]}, "by_thermodynamics": {"about": "Each reactant's most favourable overall reaction by itself or with the film, whatever its rate, among the calculated solids and this network's gases, by rev-vdW-DF2's free energy at 300 °C.", "Ni(CH2CHCH2)2": {"reaction": "3/2 NiAl(s) + Ni(CH2CHCH2)2(g) → 1/2 Ni5Al3(s) + 7/2 C(s) + 5/2 CH4(g)", "electronic energy, and free energy at 200, 300 and 400 °C with each gas at 1 bar, in eV": {"rev-vdW-DF2": [-4.17, -4.91, -5.05, -5.19], "r²SCAN+rVV10": [-4.21, -4.95, -5.09, -5.23], "optB88-vdW": [-4.21, -4.95, -5.1, -5.23], "RPBE": [-3.55, -4.29, -4.43, -4.57]}, "agreement": "The functionals agree on the sign at 300 °C, where they differ by up to 0.67 eV, or 14% of its mean size."}, "Al(CH3)3": {"reaction": "2 NiAl(s) + Al(CH3)3(g) → Ni2Al3(s) + 3/4 C(s) + 9/4 CH4(g)", "electronic energy, and free energy at 200, 300 and 400 °C with each gas at 1 bar, in eV": {"rev-vdW-DF2": [-1.76, -2.04, -2.1, -2.16], "r²SCAN+rVV10": [-1.78, -2.06, -2.12, -2.18], "optB88-vdW": [-1.71, -1.98, -2.04, -2.1], "RPBE": [-1.58, -1.86, -1.92, -1.98]}, "agreement": "The functionals agree on the sign at 300 °C, where they differ by up to 0.20 eV, or 10% of its mean size."}}, "decomposition_in_the_gas": {"method": "Single points in Gaussian bases in our DFT code, on PBE0-D3(BJ) structures, for the single steps that a search with the learned potential OrbMol-v2 found likeliest. Saddles have transition-state theory's rates, and bonds that break without one a ceiling, from rejoining at every collision. The rates are for 10 Pa of the vapour in 100 Pa of N2, and are forward ones alone, so less is lost where the products rejoin. Surfaces, chains and routes of several steps aren't counted, and can be far faster. Against 5 measured rates of silanes' and aluminium alkyls' eliminations at high pressure, the rates were off by a mean factor of 18.1 in ωB97M-V, 19.8 in PBE0-D3(BJ) and 86.0 in r²SCAN-D4. As free-energy barriers, in ωB97M-V, 8 differences between them of over 0.2 eV (0.68 on average) were 29% off, and 100% had the right sign. So ωB97M-V missed our pass mark (tenfold, with differences under 50% off and 85% right in sign). No transition metal's rate was checked, nor the slowing at low pressure. These rates aren't in the simulation.", "Ni(CH2CHCH2)2": {"fastest_at_400_°C": "Ni(CH2CHCH2)2 → Ni + CH2CHCH2CH2CHCH2", "doubts": ["Some of these results are doubtful; see the notes after them."], "log10 of a ceiling on the calculated channels' forward rate per second at 200, 300 and 400 °C": {"ωB97M-V": [-9.1, -4.5, -1.2], "PBE0-D3(BJ)": [-11.0, -6.0, -2.5], "r²SCAN-D4": [-18.6, -11.8, -7.0], "ωB97M(2)": [-25.7, -17.7, -12.1], "CCSD(T)": [-18.4, -12.1, -7.7]}, "notes_on_the_results": {"doubts": ["The fastest channel, Ni(CH2CHCH2)2 → Ni + CH2CHCH2CH2CHCH2, needs a change of spin, so its real rate may be lower by many powers of ten.", "ωB97M-V's energy of Ni(CH2CHCH2)2 → Ni + CH2CHCH2CH2CHCH2 is 84 kJ/mol below CCSD(T)'s 334 (both electronic), so the main value is unsure.", "The energy of Ni(CH2CHCH2)2 → Ni + CH2CHCH2CH2CHCH2 by ωB97M(2) lies 66 kJ/mol outside the other functionals' 250 to 357 (all electronic). Either side may be wrong."]}}, "Al(CH3)3": {"fastest_at_400_°C": "Al(CH3)3 → Al(CH3)2 + CH3", "log10 of a ceiling on the calculated channels' forward rate per second at 200, 300 and 400 °C": {"ωB97M-V": [-21.6, -14.8, -9.9], "PBE0-D3(BJ)": [-18.9, -12.6, -8.1], "r²SCAN-D4": [-17.6, -11.4, -7.1], "ωB97M(2)": [-21.1, -14.3, -9.6], "CCSD(T)": [-20.3, -13.7, -9.0]}}}}, "simulated_growth": {"about": "Simulated every 25 °C. Growth is the metal's atoms a nm² in the last cycle, and counts from 0.15. It's unlimited, as in chemical vapour deposition, if it's over 30 or if a dose of the precursor by itself still deposits over a quarter as much after 200 to 1,900 s of it, on the shared steps, which lack any traps or routes that this cycle's add. That deposit may then still be changing, by tenfold or more. What one reactant deposits otherwise is named at about that share, and etching is a net loss of the metal. Such rates assume an endless supply of gas. Self-limited growth needn't be saturated, since the cycle may clear the residues that stop a reactant by itself. A window is where growth is self-limited, the metal's share of the deposit is within 9 at.% of the film's, the precursor doesn't go on depositing with its residues, and no foreign solid is named. One is named only if it's favoured at the end of every dose (in unlimited growth, of the precursor's), among the elements and the incomplete set of compounds, nearly all binary, that were calculated. The face also has to hold over one atom a nm² of each of its foreign elements, even if only in whole ligands, so a solid may be favoured within a window too. Of several, the one that gains most for each of its atoms is named, though another may be more stable. All four functionals put every checked deposition from a halide, a carbonyl or RuO4 too far uphill, by about half of its enthalpy's mean size, so a lack of growth, or etching, may be false even where they agree.", "doubt": "Any metal from the precursor by itself grows at this compound face's rates, though it would soon cover the face, so such growth may be false. The precursor's carbon has no sink in the model's main runs, so any that stays shuts the face, and limits the growth by assumption. A lack of deposition by the precursor alone, or a window's upper end, is therefore no sign that it's stable. In the other limit, if its carbon can also become graphite with no barrier, which may be too easy, the precursor alone first goes on depositing at 575 °C in rev-vdW-DF2. Only bare C atoms and chains become graphite, so any other fragments can jam the face, and delay that by over 100 K.", "rev-vdW-DF2": {"outcomes": {"50 °C": "no growth of NiAl", "75 to 325 °C": "no growth of NiAl, with solid C favoured", "350 °C": "no growth of NiAl, with solid C favoured; the co-reactant by itself, from the clean face, goes on depositing its own metal", "375 to 525 °C": "the cycles deposit an excess of the co-reactant's metal, with solid C favoured; the co-reactant by itself, from the clean face, goes on depositing its own metal", "550 to 650 °C": "unlimited growth, off the film's composition, with solid C favoured; the co-reactant by itself, from the clean face, goes on depositing its own metal"}, "°C": [100, 150, 200, 250, 300, 350, 400], "Ni in a cycle": [0, 0, 0.013, 0, 0, 0, 0], "Al in a cycle": [0, 0, 0.013, 0.021, 0.036, 0.36, 3.6], "Ni from the precursor alone, with no sink for its carbon": [0, 0, 0, 0, 0, 0, 0], "Ni from the precursor alone, if its residues can form solids, and its carbon graphite, with no barrier": [0, 0, 0, 0, 0, 0, 0], "atoms from Al(CH3)3 alone, in one dose after a long exposure of the clean face": [0, 0, 0, 0.02, 0.023, 0.36, 3.6], "still_changing_in_the_last_cycle": "200 to 225 and 275 to 325 °C", "earlier_cycles_that_did_grow_where_the_last_doesn't,_if_ten_or_more": {"250 °C": 11}, "C left in broken ligands by its first dose": [14, 14, 14, 14, 15, 15, 15], "at_350_°C_where_the_cycles_give_no_growth": {"left_on_each_nm2": {"Al*": 11, "Al(CH3)*": 6.0, "CHCHCH*": 5.0, "C*": 0.95}, "most_limiting_step": "The face is still slowly filling with C, of which the doses remove less than they bring."}}, "r²SCAN+rVV10": {"outcomes": {"50 to 75 °C": "no growth of NiAl", "100 to 250 °C": "no growth of NiAl, with solid C favoured", "275 to 300 °C": "no growth of NiAl, with solid C favoured; the co-reactant by itself, from the clean face, goes on depositing its own metal", "325 to 600 °C": "the cycles deposit an excess of the co-reactant's metal, with solid C favoured; the co-reactant by itself, from the clean face, goes on depositing its own metal", "625 to 650 °C": "unlimited growth, off the film's composition, with solid C favoured; the co-reactant by itself, from the clean face, goes on depositing its own metal"}, "°C": [100, 150, 200, 250, 300, 350, 400], "Ni in a cycle": [0, 0, 0, 0, 0, 0, 0], "Al in a cycle": [0, 0, 0.013, 0.043, 0.77, 8.6, 53], "Ni from the precursor alone, with no sink for its carbon": [0, 0, 0, 0, 0, 0, 0], "Ni from the precursor alone, if its residues can form solids, and its carbon graphite, with no barrier": [0, 0, 0, 0, 0, 0, 0], "atoms from Al(CH3)3 alone, in one dose after a long exposure of the clean face": [0, 0, 0.013, 0.024, 0.78, 8.5, 66], "still_changing_in_the_last_cycle": "125, 200, 400 to 425 and 525 to 550 °C", "earlier_cycles_that_did_grow_where_the_last_doesn't,_if_ten_or_more": {"50 °C": 10, "150 °C": 15}, "C left in broken ligands by its first dose": [11, 14, 14, 15, 15, 15, 16], "at_300_°C_where_the_cycles_give_no_growth": {"left_on_each_nm2": {"Al*": 9.1, "Al(CH3)*": 6.0, "CHCHCH*": 5.0, "C*": 0.32}, "most_limiting_step": "The face is still slowly filling with C, of which the doses remove less than they bring."}}, "optB88-vdW": {"outcomes": {"50 °C": "no growth of NiAl", "75 to 325 °C": "no growth of NiAl, with solid C favoured", "350 to 375 °C": "no growth of NiAl, with solid C favoured; the co-reactant by itself, from the clean face, goes on depositing its own metal", "400 to 525 °C": "the cycles deposit an excess of the co-reactant's metal, with solid C favoured; the co-reactant by itself, from the clean face, goes on depositing its own metal", "550 to 600 °C": "unlimited growth, off the film's composition, with solid C favoured; the co-reactant by itself, from the clean face, goes on depositing its own metal", "625 to 650 °C": "unlimited growth, off the film's composition, with solid C favoured; the co-reactant by itself, from the clean face, goes on depositing its own metal; the precursor by itself deposits more if its residues can form Ni3C (which is unstable to its elements at 300 °C, and so stands for an impure film)"}, "°C": [100, 150, 200, 250, 300, 350, 400], "Ni in a cycle": [0, 0, 0.014, 0, 0, 0, 0], "Al in a cycle": [0, 0, 0.015, 0.023, 0.029, 0.28, 2.8], "Ni from the precursor alone, with no sink for its carbon": [0, 0, 0, 0, 0, 0, 0], "Ni from the precursor alone, if its residues can form solids, and its carbon graphite, with no barrier": [0, 0, 0, 0, 0, 0, 0], "atoms from Al(CH3)3 alone, in one dose after a long exposure of the clean face": [0, 0, 0, 0.0066, 0.028, 0.28, 2.8], "still_changing_in_the_last_cycle": "225 to 250 and 300 to 325 °C", "earlier_cycles_that_did_grow_where_the_last_doesn't,_if_ten_or_more": {"250 °C": 15}, "C left in broken ligands by its first dose": [13, 14, 14, 15, 15, 15, 16], "at_375_°C_where_the_cycles_give_no_growth": {"left_on_each_nm2": {"Al*": 9.8, "Al(CH3)*": 6.0, "CHCHCH*": 5.1, "C*": 0.95}, "most_limiting_step": "The face is still slowly filling with C, of which the doses remove less than they bring."}}, "RPBE": {"outcomes": {"50 to 100 °C": "no growth of NiAl", "125 to 275 °C": "no growth of NiAl, with solid C favoured", "300 to 325 °C": "no growth of NiAl, with solid C favoured; the co-reactant by itself, from the clean face, goes on depositing its own metal", "350 to 575 °C": "the cycles deposit an excess of the co-reactant's metal, with solid C favoured; the co-reactant by itself, from the clean face, goes on depositing its own metal", "600 °C": "unlimited growth, off the film's composition, with solid C favoured; the co-reactant by itself, from the clean face, goes on depositing its own metal", "625 °C": "unlimited growth, off the film's composition, with solid C favoured; the co-reactant by itself, from the clean face, goes on depositing its own metal; the precursor by itself deposits more if its residues can form Ni3C (which is unstable to its elements at 300 °C, and so stands for an impure film)", "650 °C": "unlimited growth, off the film's composition, with solid C favoured; the co-reactant by itself, from the clean face, goes on depositing its own metal"}, "°C": [100, 150, 200, 250, 300, 350, 400], "Ni in a cycle": [0, 0, 0, 0, 0, 0, 0], "Al in a cycle": [0, 0, 0.012, 0.011, 0.27, 1.1, 4.0], "Ni from the precursor alone, with no sink for its carbon": [0, 0, 0, 0, 0, 0, 0], "Ni from the precursor alone, if its residues can form solids, and its carbon graphite, with no barrier": [0, 0, 0, 0, 0, 0, 0], "atoms from Al(CH3)3 alone, in one dose after a long exposure of the clean face": [0.0066, 0, 0.0058, 0.0091, 0.28, 2.1, 11], "still_changing_in_the_last_cycle": "200 to 225, 275 and 325 to 375 °C", "earlier_cycles_that_did_grow_where_the_last_doesn't,_if_ten_or_more": {"225 °C": 11}, "C left in broken ligands by its first dose": [12, 12, 12, 12, 12, 12, 12], "at_325_°C_where_the_cycles_give_no_growth": {"left_on_each_nm2": {"Al*": 9.6, "Al(CH3)*": 4.1, "CHCHCH*": 4.0}, "most_limiting_step": "Ni(CH2CHCH2)2* → Ni(CH2CHCH2)(CH2CHCH)* + H*, in the dose and purge of Ni(CH2CHCH2)2. Its barrier on the bare face is 0.81 eV. Made ten times faster both ways, it raises the growth a few cycles later from 1.3e-06 to 4.6e-06, the most of 17 tried that pile up no residue. Over the last 20 of 200 more cycles the mean growth is 5.2e-07 with that haste, and 1.3e-07 without."}}, "rev-vdW-DF2, if every adsorbate crowds every other": {"50 to 125 °C": "no growth of NiAl", "150 to 325 °C": "no growth of NiAl, with solid C favoured", "350 to 525 °C": "no growth of NiAl, with solid C favoured; the co-reactant by itself, from the clean face, goes on depositing its own metal", "550 to 650 °C": "unlimited growth, off the film's composition, with solid C favoured; the co-reactant by itself, from the clean face, goes on depositing its own metal"}}, "one_simulated_cycle": {"about": "Cycle 100 of rev-vdW-DF2's simulation at 400 °C, on each nm². Only the largest amounts are given.", "doses": [{"dose": "Ni(CH2CHCH2)2", "gases_given_off_less_taken_up": {"CH3(g)": 0.12, "Al(CH3)3(g)": 0.029}, "left_after_its_purge": {"Al*": 10, "Al(CH3)*": 5.5, "CHCHCH*": 5.0, "C*": 1.3}, "change_in_solids": {"Al(s)": 0.19}}, {"dose": "Al(CH3)3", "gases_given_off_less_taken_up": {"CH3(g)": 11, "Al(CH3)3(g)": -3.6}, "left_after_its_purge": {"Al*": 10, "Al(CH3)*": 5.8, "CHCHCH*": 5.0, "C*": 1.3}, "change_in_solids": {"Al(s)": 3.4}}]}, "simulated_window_up_to_400_°C": {"rev-vdW-DF2": "none", "r²SCAN+rVV10": "none", "optB88-vdW": "none", "RPBE": "none", "agreement": "No functional has one.", "rev-vdW-DF2, if every adsorbate crowds every other": "none"}}